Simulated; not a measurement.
{"formula": "Zr2Co2Zn", "space_group": "P4/mbm", "property": "orbital make-up of the electronic states", "method": {"name": "r²SCAN, with Löwdin's projections of the states", "program": "our DFT code", "known_error": "In our tests on 61 crystals, our DFT code and VASP agreed within 0.05 eV on a centre and 1 point on a share nine times in ten, but another choice of orbitals often changes a share by 10 to 60% of itself, and typically moves a centre by 0.1 eV, or by 0.3 for an early metal's d and 0.7 for a metal's p."}, "notes": ["Our DFT code projects the states on free atoms' orbitals, made orthogonal by Löwdin's method, and our own script averages over energy, so counts and shares are approximate.", "A shell's centre is the mean energy of the middle 80% of its filled states, over all its element's atoms, and its marks are the means around their 10% and 90% points. Its count includes its share of the bonds, so a formally empty shell has one too.", "In our tests against measurement (in arXiv:1505.05245 and arXiv:2007.11150), r²SCAN put the d states of Zn and Cd 1.6 to 3.2 eV too high.", "Energies are from the Fermi level, and states are counted down to −12 eV, or −17 for Zr 4d and Zn 3d. A shell may have gaps between its marks, so its centre is a mean and needn't be a level. Weight in a distant band can pull a mark far out, and the centre too.", "Densities of states are of both spins, and are converged to about 5%, except beside narrow peaks and in dips. Those at the Fermi level are averaged over about 0.1 eV, so beside a steep edge they take in its tail.", "The rest of the states lies in shells that aren't named, such as most elements' outer s, or in no orbital, as between the atoms. Most metals' empty p shells aren't projected on, so their neighbours' counts and shares take in part of that weight.", "The remaining notes are on the crystal's structure and ground state.", "r²SCAN puts the magnetic metals Cr, Fe and Co too low in energy beside many of their compounds, so one that has been made can seem unstable, most of all where that element is among its competing phases.", "r²SCAN can give a metal moments that are too large, or that the real one lacks, and can choose the wrong order."], "caution": "The crystal's structure or ground state is in some doubt; see the notes after the results.", "values": {"filled_shells": {"Zr 4d": {"electrons_per_atom": 3.3, "centre_eV": -2.22, "lower_mark_eV": -4.4, "upper_mark_eV": -0.4}, "Co 3d": {"electrons_per_atom": 7.9, "centre_eV": -2.22, "lower_mark_eV": -3.6, "upper_mark_eV": -0.9}, "Zn 3d": {"electrons_per_atom": 9.9, "centre_eV": -7.05, "lower_mark_eV": -7.1, "upper_mark_eV": -6.9}}, "states_at_the_fermi_level_per_eV_per_atom": 0.58, "mean_states_per_eV_per_atom_in_ranges_from_the_fermi_level": {"−1.5 to 0 eV": 0.92, "−0.3 to 0 eV": 0.67, "0 to 0.3 eV": 0.66, "0 to 1.5 eV": 0.73}, "shares_at_the_fermi_level_percent": {"Zr 4d": 50, "Co 3d": 29, "the rest": 21}, "states_at_the_fermi_level_per_eV_per_atom_of_its_element": {"Zr 4d": 0.73, "Co 3d": 0.42, "Zn 3d": 0.012}}, "structure": {"cell": {"a": 6.969, "c": 3.332}, "sites": [["Zr", "4g", 0.18, 0.68, 0], ["Co", "4h", 0.3813, 0.8813, 0.5], ["Zn", "2b", 0, 0, 0.5]], "relaxed_in": "r²SCAN", "starting_structure": "a calculated one from the Open Quantum Materials Database"}, "ground_state": {"method": "r²SCAN", "program": "our DFT code", "energy_above_hull_meV_per_atom": 84, "magnetic_order": "antiferromagnetic"}, "notes_on_the_results": {"notes": ["Within 1.5 eV of the Fermi level the density of states, per eV and atom and averaged over about 0.1 eV, is highest (1.30) at the lower end of that range. Within 1.5 eV of the Fermi level it is lowest (0.58) at +0.60 eV.", "The remaining notes are on the crystal's structure and ground state.", "Another structure of this formula, one from OQMD in space group Immm, lies 44 meV per atom below the crystal.", "In its magnetic order, a distortion strains the crystal by up to 0.4%, which is averaged out in the structure that is given."]}, "run_times": {"this_property": ["Our DFT code, r²SCAN single point with density of states (20 atoms, 176 k-points, 980-point k-mesh for the density of states, spin-polarised): 6.1 min on 16 vCPUs (Intel Xeon)."]}}